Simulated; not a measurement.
{"material": "amorphous Si₄O₅N₂", "defect": "Al in place of Si", "method": "These results are calculated by density functional theory, in the hybrid HSE06 unless a key names another functional. The film is modelled by 6 periodic cells, with no surface, which were chosen from 32 for a low energy, a wide gap and few dangling bonds. First learned NEP potentials quenched them from the melt at about 4 K/ps and a chosen density, with springs against gas molecules, and the learned PET-MAD-S 1.6 annealed those. r²SCAN then aged each by keeping whichever of over 100 local disturbances lowered it, and r²SCAN+rVV10 relaxed it to zero stress. Plain r²SCAN then relaxed its atoms once more. Each site is a random Si atom of a cell. The film only relaxes about the defect, and isn't melted or annealed with it, so an impurity that was there during growth may be bonded otherwise. Our plane-wave PAW DFT code relaxed each charge at fixed volume and spin, first in r²SCAN (500 eV) from distorted starts and from the neighbouring charges' structures, and then in HSE06 (450 eV) from the best of those, at the k-point (¼, ¼, ¼), with Γ too for the band edges. Spin–orbit coupling and zero-point motion are left out. Charged cells have Kumagai and Oba's correction, and vertical levels that of Gake et al., both in our own code, with the film's dielectric constants from perturbation theory in r²SCAN, at Γ in one to three of its cells.", "known_error": "In our tests, mostly on vacancies, H and main-group guests in oxides and nitrides, a site's thermodynamic level in HSE06 moved by 0.05 eV in VASP at the same structures (root mean square), by 0.2 in a cell four times as large, and by 0.2 with 60% more starts, which moved a mean of six sites by 0.1. Most hardly moved, and a few by 1 eV or more. Those starts moved HSE06's vertical levels by 0.4 eV, and formation energies in both HSE06 and r²SCAN by 0.2, apart from two sites in Si₃N₄. Where we compared them, HSE06's gaps of such cells lay from about 1.5 eV under measured ones (SiO₂ and AlN) to about 1 over (Nb₂O₅), so whether a level near an edge is in a real film's gap isn't settled.", "check_against_measurements": "We found no measured level of an identified defect in an amorphous nitride. In HSE06, eleven vertical levels in amorphous oxides were 0.9 eV from measured absorption, photoemission and detrapping energies (root mean square), which misses our bar of 0.6, though an absorption also has the attraction that these leave out. The error in a change was 1.2 eV, against 2.1 for predicting none. HSE06's thermodynamic levels in two silicate glasses failed against redox potentials in melts: under 80% of pairs were in order, and changes were worse than predicting none. A melt compensates each charge and these cells don't, and the errors follow the defect's charge, by about 1 eV for each unit.", "warnings": ["Some of these results are doubtful; see the notes after them."], "definitions": "A level is the Fermi level at which two relaxed charges are equal in energy, whatever barrier lies between them. A vertical level keeps the atoms of its first charge, and has no attraction between electron and hole. Each method's edges are its own highest filled and lowest empty levels of the same cell with nothing added. They can be tail states, and they and the film's own traps can lie on the miscoordinated atoms that a fast quench leaves. U is the level at which a charge gains an electron less that at which it loses one. It is given only at sites where every carrier is on or beside the defect, and the spin on the Al changes in both steps with no bond between anions made or broken, so its mean needn't be the difference of the mean levels. A carrier counts as spread if under about half of it lies in a sphere of 15 atoms' volume. So small a cell can't hold a shallow, hydrogen-like state. A state with no unpaired electron is spin-restricted. Each method has its own state of each charge, which is the lowest that it found, except that one with a spread carrier has to be 0.7 eV lower to count, and one with a carrier trapped elsewhere 0.5 eV. Charges that weren't tried can be lower, as the film itself can trap further carriers. A bond is any contact within 0.45 Å of the covalent radii's sum that no third atom bridges at over 80°. Formation energies have the Fermi level at the method's own valence edge, and exchange atoms with fcc Al and Si. They leave out what the glass itself gained, where undoing the defect shows a gain. If the Al held all the change, its formal valence would be the charge plus 4. An atom's spin or share is that in its Voronoi cell.", "charges_tried": ["0", "−1"], "site": "6 of 6", "place_angstrom": [5.96, 10.03, 7.37], "bonds_of_the_Si_that_was_there_in_r2scan": "O at 1.60, O at 1.63, N at 1.69, N at 1.73 Å", "the_host_cells_atoms_by_number_of_bonds_in_r2scan": {"N": {"2": 1, "3": 19}, "O": {"2": 50}, "Si": {"3": 1, "4": 39}}, "structure_before_relaxing_made_from_the_r2scan_host": {"lattice_angstrom": [[11.639, 0.125, -0.219], [0.125, 11.409, -0.137], [-0.219, -0.137, 11.221]], "positions_angstrom": {"N1": [8.12, 10.41, 4.03], "N2": [9.36, 0.56, 6.52], "N3": [5.11, 6.68, 9.82], "N4": [4.92, 9.62, 1.82], "N5": [10.39, 4.58, 4.05], "N6": [7.69, 3.04, 0.42], "N7": [8.94, 5.2, 1.93], "N8": [-0.1, 7.8, 9.24], "N9": [3.77, 2.01, 8.81], "N10": [6.03, 2.82, 7.15], "N11": [2.62, 10.43, 1.35], "N12": [6.72, 1.04, 2.52], "N13": [0.15, 7.5, 0.45], "N14": [10.82, 1.34, 8.37], "N15": [5.14, 2.8, 1.83], "N16": [5.77, 8.65, 4.25], "N17": [9.09, 8.79, 10.3], "N18": [6.52, 9.17, 8.76], "N19": [7.24, 10.09, 6.27], "N20": [10.32, 3.21, 6.05], "O21": [1.63, 0.79, 9.92], "O22": [9.0, 10.52, 8.47], "O23": [10.14, 2.74, 1.54], "O24": [1.78, 6.83, 2.58], "O25": [3.99, 0.15, 11.02], "O26": [11.39, 1.98, 3.76], "O27": [6.8, 8.66, 0.02], "O28": [10.94, 6.97, 2.81], "O29": [6.47, 1.94, 9.36], "O30": [1.51, 8.33, 7.02], "O31": [6.81, 4.61, 9.1], "O32": [7.72, 3.83, 5.15], "O33": [6.71, 7.11, 2.31], "O34": [9.65, 4.24, 10.77], "O35": [1.25, 3.5, 5.06], "O36": [3.26, 4.7, 9.05], "O37": [4.26, 7.05, 2.67], "O38": [3.21, 3.71, 6.64], "O39": [8.88, 7.87, 1.41], "O40": [0.13, 2.66, 10.81], "O41": [3.54, 6.96, 7.78], "O42": [3.2, 2.75, 0.05], "O43": [8.24, 10.43, 1.23], "O44": [1.72, 5.82, 6.23], "O45": [9.09, 5.71, 6.29], "O46": [4.17, 9.08, 10.32], "O47": [1.31, 2.94, 8.44], "O48": [11.62, 4.85, 1.42], "O49": [5.34, 0.11, 7.84], "O50": [7.44, 6.06, 0.03], "O51": [4.67, 9.39, 6.62], "O52": [8.29, 7.85, 5.11], "O53": [3.16, 5.06, 4.18], "O54": [0.12, 10.09, -0.1], "O55": [5.31, 2.63, 4.48], "O56": [4.01, 0.62, 3.23], "O57": [0.45, 9.22, 2.4], "O58": [0.14, 0.42, 1.9], "O59": [3.25, 4.86, 1.61], "O60": [8.62, 7.87, 7.78], "O61": [3.39, 7.6, 5.29], "O62": [9.38, 0.69, 2.84], "O63": [10.71, 7.83, 6.32], "O64": [7.2, 1.27, 5.3], "O65": [5.22, 4.52, -0.13], "O66": [11.38, 10.12, 7.49], "O67": [0.38, 5.12, 10.25], "O68": [3.37, 9.87, 4.19], "O69": [2.34, 6.84, 10.17], "O70": [8.63, 2.96, 8.0], "Si71": [11.46, 4.39, -0.17], "Si72": [0.51, 1.89, 9.44], "Si73": [4.17, 3.78, 0.84], "Si74": [3.1, 5.95, 2.8], "Si75": [10.68, 1.49, 2.4], "Si76": [2.38, 4.53, 5.5], "Si77": [6.56, 2.73, 5.54], "Si78": [10.83, 8.68, 10.42], "Si79": [4.06, 10.2, 0.36], "Si80": [3.13, 1.33, 10.28], "Si81": [7.97, 6.51, 1.48], "Si82": [9.78, 2.12, 7.2], "Si83": [7.32, 9.12, 4.83], "Si84": [7.12, 3.17, 8.47], "Si85": [9.25, 4.4, 5.37], "Si86": [10.52, 5.41, 2.57], "Si87": [3.54, 6.28, 9.24], "Si88": [11.34, 3.29, 4.67], "Si89": [5.46, 8.11, 2.62], "Si90": [0.43, 7.6, 2.13], "Si91": [8.14, 11.36, 5.52], "Si92": [6.05, 5.34, 10.33], "Si93": [9.06, 3.79, 0.85], "Si94": [4.32, 8.9, 5.12], "Si95": [8.29, 9.09, 8.79], "Si96": [2.52, 7.18, 6.57], "Si97": [2.87, 3.36, 8.21], "Si98": [8.32, 9.03, 0.45], "Si99": [0.73, 6.69, 10.3], "Si100": [0.03, 8.41, 7.64], "Si101": [8.13, 11.3, 2.59], "Si102": [9.18, 7.32, 6.36], "Si103": [0.88, 10.41, 1.33], "Si104": [5.59, 8.34, 9.97], "Si105": [10.26, 11.23, 7.73], "Si106": [6.69, 2.3, 1.39], "Si107": [5.2, 1.7, 3.16], "Si108": [5.31, 1.65, 8.22], "Si109": [3.7, 10.49, 2.74], "Al110": [5.96, 10.03, 7.37]}}, "gap_in_hse06_ev": 5.7, "gap_in_r2scan_ev": 4.69, "levels": [{"charges": "0/−1", "above_valence_edge_in_hse06_ev": 1.09, "below_conduction_edge_in_hse06_ev": 4.61, "above_valence_edge_in_r2scan_ev": 0.56, "notes_on_hse06": ["Here the spin changes on the atoms beside the Al, and hardly on the Al itself."]}], "vertical_levels": [{"from_charge": "0", "to_charge": "−1", "above_valence_edge_in_hse06_ev": 2.26, "below_conduction_edge_in_hse06_ev": 3.44}, {"from_charge": "−1", "to_charge": "0", "above_valence_edge_in_hse06_ev": 0.23, "below_conduction_edge_in_hse06_ev": 5.47}], "states_in_hse06": [{"charge": "0", "unpaired_electrons": 1, "carriers": "on or beside the defect", "lowest_of_the_charges_tried_at_fermi_levels": "below 1.09 eV", "formation_energy_in_r2scan_ev": 1.81, "bonds_of_the_added_Al": "O at 1.68, O at 1.71, N at 1.83, N at 1.89 Å", "atoms_with_most_spin": [{"atom": "N19", "spin": 0.72, "from_the_added_atom_angstrom": 1.9, "bonds": "Si at 1.76, Si at 1.77, Al at 1.89 Å"}, {"atom": "N1", "spin": 0.17, "from_the_added_atom_angstrom": 4.1, "bonds": "Si at 1.72, Si at 1.73, Si at 1.76 Å"}], "unpaired_electrons_tried_in_either_method": [1], "starts": {"HSE06": 3, "r²SCAN": 8}, "largest_force_ev_per_angstrom": 0.008, "relaxed_positions_of_atoms_that_moved_over_0.15_angstrom": {"O49": [5.29, 0.28, 7.64], "O51": [4.51, 9.39, 6.57], "Al110": [5.8, 10.06, 7.47]}}, {"charge": "−1", "unpaired_electrons": 0, "lowest_of_the_charges_tried_at_fermi_levels": "above 1.09 eV", "formation_energy_in_r2scan_ev": 2.37, "correction_included_in_hse06_ev": 0.36, "bonds_of_the_added_Al": "O at 1.69, O at 1.73, N at 1.81, N at 1.85 Å", "unpaired_electrons_tried_in_either_method": [0], "starts": {"HSE06": 1, "r²SCAN": 6}, "largest_force_ev_per_angstrom": 0.047, "relaxed_positions_of_atoms_that_moved_over_0.15_angstrom": {"O49": [5.26, 0.24, 7.74], "O51": [4.52, 9.39, 6.59]}}], "notes_on_the_results": {"warnings": ["HSE06 often shares a hole between two O in silica, as at five of our six sites of Al there, where spin resonance finds it on one."]}}